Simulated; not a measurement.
{"formula": "SrCa2V2O8", "space_group": "R-3", "property": "effective masses", "method": {"name": "r²SCAN without spin–orbit coupling or phonons, as the bare bands' conductivity masses, averaged over each edge's carriers at 300 K", "program": "The DFT code and BoltzTraP2 26.3.1"}, "notes": ["A carrier's mass is the harmonic mean over directions.", "The distance to the next band is the least at one k-point, among the states within 0.1 eV of the edge.", "Coordinates of k are in the reciprocal axes of the conventional cell.", "The remaining notes are on the crystal's structure and ground state.", "In our tests on thirteen oxides of pentavalent V, the gap in r²SCAN was from 13% narrower than the measured one to 30% wider, and more often wider."], "caution": "Some of these results are doubtful; see the notes after them.", "structure": {"cell": {"a": 5.518, "c": 19.304}, "sites": [["Sr", "3a", 0, 0, 0], ["Ca", "6c", 0, 0, 0.1988], ["V", "6c", 0, 0, 0.4084], ["O", "6c", 0, 0, 0.3213], ["O", "18f", 0.0032, 0.427, 0.2296]], "relaxed_in": "r²SCAN", "starting_structure": "a calculated one, made by putting other elements into a structure from the Materials Project or the Crystallography Open Database and relaxing it with the learned potential PET-OMat"}, "values": {"electron_mass_mₑ": 6.0, "electron_masses_by_direction_mₑ": {"in the ab plane": 6.3, "along c": 5.4}, "electron_density_of_states_mass_mₑ": 11, "effective_density_of_conduction_states_at_300_K_per_cm3": 8.6e+20, "conduction_bottom_at": "zone-boundary point k = (0.5, 0, 0.5)", "distance_to_the_next_conduction_band_eV": 0.08, "hole_mass_mₑ": 4.5, "hole_masses_by_direction_mₑ": {"in the ab plane": 6.0, "along c": 3.0}, "hole_density_of_states_mass_mₑ": 14, "effective_density_of_valence_states_at_300_K_per_cm3": 1.3e+21, "valence_top_at": "near k = (0.29, −0.14, 1.2)", "distance_to_the_next_valence_band_eV": 0.0}, "ground_state": {"method": "r²SCAN", "program": "dft", "energy_above_hull_meV_per_atom": 0, "magnetic_order": "none"}, "notes_on_the_results": {"on_the_method": {"known_error": "We have no test on bands as narrow as its electrons' and holes', whose masses depend strongly on the functional, and whose real carriers often hop as small polarons."}}, "run_times": {"this_property": ["r²SCAN single point with band energies, 2 runs (13 atoms, 4×4×4 k-mesh): 7 s (bands at 1 k-point) and 10 s (bands at 56 k-points) on 4 vCPUs (AMD EPYC).", "r²SCAN single point with band energies, 4 runs (13 atoms, 4×4×4 k-mesh): from 9 s (bands at 295 k-points) to 17 s (bands at 320 k-points) on 16 vCPUs (AMD EPYC), summing to 51 s.", "BoltzTraP2, band interpolation and Boltzmann transport (13 atoms, 10 bands, 580 irreducible k-points): 12 s on 4 vCPUs (AMD EPYC).", "Together these used 16 vCPU-minutes."]}}